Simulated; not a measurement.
{"formula": "LaFeCoP2", "space_group": "I-4m2", "property": "orbital make-up of the electronic states", "method": {"name": "r²SCAN, with Löwdin's projections of the states", "program": "our DFT code", "known_error": "In our tests on 61 crystals, our DFT code and VASP agreed within 0.05 eV on a centre and 1 point on a share nine times in ten, but another choice of orbitals often changes a share by 10 to 60% of itself, and typically moves a centre by 0.1 eV, or by 0.3 for an early metal's d and 0.7 for a metal's p."}, "notes": ["Our DFT code projects the states on free atoms' orbitals, made orthogonal by Löwdin's method, and our own script averages over energy, so counts and shares are approximate.", "A shell's centre is the mean energy of the middle 80% of its filled states, over all its element's atoms, and its marks are the means around their 10% and 90% points. Its count includes its share of the bonds, so a formally empty shell has one too.", "Energies are from the Fermi level, and states are counted down to −12 eV, or −17 for La 5d and P 3p. A shell may have gaps between its marks, so its centre is a mean and needn't be a level. Weight in a distant band can pull a mark far out, and the centre too.", "Densities of states are of both spins, and are converged to about 5%, except beside narrow peaks and in dips. Those at the Fermi level are averaged over about 0.1 eV, so beside a steep edge they take in its tail.", "The rest of the states lies in shells that aren't named, such as most elements' outer s, or in no orbital, as between the atoms. Most metals' empty p shells aren't projected on, so their neighbours' counts and shares take in part of that weight.", "The d shell of La is wide enough to take in part of the neighbours' states, so its weight in the filled states and at the Fermi level can be too high.", "The f shell of La is empty in the free atom, so its count is mixed in from other states, and its weight in the filled states and at the Fermi level depends much on the projection.", "The remaining notes are on the crystal's structure and ground state.", "r²SCAN puts the magnetic metals Cr, Fe and Co too low in energy beside many of their compounds, so one that has been made can seem unstable, most of all where that element is among its competing phases."], "structure": {"cell": {"a": 3.723, "c": 11.41}, "sites": [["La", "2a", 0, 0, 0], ["Fe", "2c", 0, 0.5, 0.25], ["Co", "2d", 0, 0.5, 0.75], ["P", "4e", 0, 0, 0.3503]], "relaxed_in": "r²SCAN", "starting_structure": "a calculated one from the Alexandria database"}, "values": {"filled_shells": {"La 5d": {"electrons_per_atom": 2.2, "centre_eV": null, "lower_mark_eV": null, "upper_mark_eV": -0.3}, "La 4f": {"electrons_per_atom": 0.2, "centre_eV": -1.88, "lower_mark_eV": -5.6, "upper_mark_eV": -0.2}, "Fe 3d": {"electrons_per_atom": 7.1, "centre_eV": -2.14, "lower_mark_eV": -4.8, "upper_mark_eV": -0.7}, "Co 3d": {"electrons_per_atom": 8.0, "centre_eV": -2.39, "lower_mark_eV": -4.8, "upper_mark_eV": -0.9}, "P 3p": {"electrons_per_atom": 3.6, "centre_eV": -4.56, "lower_mark_eV": -6.1, "upper_mark_eV": -2.3}}, "states_at_the_fermi_level_per_eV_per_atom": 0.45, "mean_states_per_eV_per_atom_in_ranges_from_the_fermi_level": {"−1.5 to 0 eV": 0.93, "−0.3 to 0 eV": 0.58, "0 to 0.3 eV": 0.41, "0 to 1.5 eV": 0.72}, "shares_at_the_fermi_level_percent": {"Fe 3d": 26, "La 5d": 26, "Co 3d": 18, "P 3p": 15, "La 4f": 6, "the rest": 10}, "states_at_the_fermi_level_per_eV_per_atom_of_its_element": {"La 5d": 0.57, "La 4f": 0.13, "Fe 3d": 0.59, "Co 3d": 0.4, "P 3p": 0.17}}, "ground_state": {"method": "r²SCAN", "program": "our DFT code", "energy_above_hull_meV_per_atom": 36, "magnetic_order": "none"}, "notes_on_the_results": {"notes": ["Part of La 5d lies far down, among the s bands, which pull its lower mark down to −9.3 eV, and can pull its centre too, which comes out at −3.06 eV, so neither is given as a value.", "Within 1.5 eV of the Fermi level the density of states, per eV and atom and averaged over about 0.1 eV, is highest (1.60) at −1.35 eV. It stays above half of that from −2.18 to −0.93 eV, which reaches beyond those 1.5 eV. Within 1.5 eV of the Fermi level it is lowest (0.34) at +0.30 eV."]}, "run_times": {"this_property": ["Our DFT code, r²SCAN single point with density of states (5 atoms, 10×10×10 k-mesh, 19×19×19 k-mesh for the density of states): 16 s on 16 vCPUs (AMD EPYC)."]}}